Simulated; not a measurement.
{"film": "Rh", "face": "Rh(100)", "precursor": "Rh(acac)(cod)", "co_reactants": ["SiH4"], "abbreviations": {"Hacac": "acetylacetone (enol), C5H8O2", "acac": "acetylacetonate, C5H7O2", "cod": "1,5-cyclooctadiene, C8H12"}, "about": "A calculated cycle of thermal atomic layer deposition (ALD), in growth on one face of the film itself, so it says nothing of nucleation on another material. Its values are calculated, and use a measurement only where they say so. The precursor and the process may never have been tried, and volatility wasn't calculated. * marks an adsorbed species, (g) a gas and (s) a solid. Formulas show which atoms are joined, and no multiple bonds.", "caveat": "In rev-vdW-DF2's tests of this slab with Cl, CO and an adatom, a finer k-mesh than the energies' moved an energy of adsorption by up to 0.01 eV (0.6%), a wider cell (where the site was the same) by 0.007 eV (0.4%), and more held layers by 0.02 eV (1.1%), where the percentages are of those energies' mean size.", "series": ["Thermal ALD on Rh(100) with SiH4, in which the metal's precursor changes", "Thermal ALD on Rh(100) from Rh(acac)(cod), in which the co-reactant changes", "Thermal ALD from Rh(acac)(cod) and SiH4, in which the film or its face changes"], "conditions": "Rh(acac)(cod) at 10 Pa for 2 s, then SiH4 at 100 Pa for 10 s, each followed by 5 s in vacuum.", "method": {"slab": "The slab was cut from the crystal at rev-vdW-DF2's lattice (a = 3.811 Å), and is 7.6 Å thick, with its lowest 60% of atoms held. In rev-vdW-DF2 its surface energy is 14% above that of the lowest face that was tried, (111).", "dft": "Plane-wave PAW DFT in our DFT code. Each adsorbed fragment and each step was calculated alone on a slab about 11 to 14 Å wide. Learned potentials proposed poses and paths, and rev-vdW-DF2 gave the structures and the adsorbates' harmonic vibrations. r²SCAN+rVV10, optB88-vdW and RPBE are single points on those. optB88-vdW is close kin to rev-vdW-DF2, so their agreement shows little. RPBE has no dispersion, and can leave a molecule unbound on those structures, which acts as a false barrier to its landing, so its kinetics means little for bulky precursors.", "network": "The steps were listed by rule: the loss of each ligand, the scissions of small fragments, chosen transfers of H and of ligands, and the ways to volatile products. A step outside that list may be faster. A metal complex or silane that any of our cycles doses is taken only in the pose in which it lands, even where a step makes it on the face. Some have a form that is lower by 0.2 to about 2 eV, so such a step can be far too slow. A larger ligand breaks down only by the one or two routes that a rough search with the learned potential PET-MAD found easiest, and takes H in one order. That choice matters: for one Ru precursor, adding other cycles' carbon fragments cut the growth 7 to 600 times, and the precursor's own deposition thousands of times.", "rates": "Harmonic transition-state theory, on the adsorbates' own modes less a saddle's lowest, with those under 50 cm⁻¹ raised to that, and ideal gases with their full entropy. There's no tunnelling, and equivalent paths count once. Diffusion and a molecule's landing in its adsorbed state are assumed to have no barrier. An atom joins or leaves a solid, with no barrier, as a bare adatom. On a flat face a lone one usually lies well above the solid, so the last ligand may leave more easily at a real step or island. A metal atom can also do so with one of the face's O, as at a kink, and in a further run with one halogen. Either can give etching, which may or may not be real. Where DFT's layers of a compound film's own elements, or of Al or Zn, gather into islands, atoms also pass straight between those and the solids, which can speed etching as well as growth, though a step's values are a lone adatom's. Other atoms first have to leave theirs.", "simulation": "Our own mean-field rate equations, with 15 sites a nm² and nothing fitted to measurements, ran from the clean face for up to 100 cycles. Residues can go on building up for thousands, so even a growth that isn't marked as still changing may later fall, or stop. By-products never return, one with a metal, Si or B but no C or H leaves no faster than its vapour pressure in that functional allows (where it isn't also a reactant, and the calculated solids and 100 Pa of O2 can make it up; RPBE's is often many powers of ten above the others', and can give false etching), and the face keeps its structure. In a cycle, residues stay on top and block the face, and a solid that their chemical potentials favour is only noted. The precursor was also run by itself, on the steps that all its cycles on this face share, and once more with its metal's carbides, nitrides, oxides and phosphides free to grow and one atomic layer of the film within reach. Any carbon of its own can also become graphite, with no barrier, in a third such run, and in no other. In those three its own O, and its N except on a nitride, are crowded as its other fragments are. No other solid has a surface of its own, so the model can miss the growth of an oxide that ends a real window. The cycles ended sooner only where they repeated exactly, or were very slow to integrate. Any others are marked as still changing if their deposit varied by over 5% plus 0.005 atoms a nm² in the last 30, unless they swing. A swing's mean can depend on the time steps. Si or B that nothing takes up stays adsorbed, so its dose limits itself by assumption. Bare foreign adatoms that are under 1e-20 a site name no solid, unless the face also holds islands of them, or bare carbon chains.", "crowding": "A fragment's binding weakens as in DFT's layers of it, or of one with the same two or more atoms other than H, and steeply beyond the densest, which a small cell can make too sharp for a large ligand. Any other, and NH3, is raised by the layer's spreading pressure times its van der Waals footprint, and if it's volatile by at most its binding. Any attraction in DFT's layers is left out, unless single atoms gather into islands. A gas with a calculated vapour pressure counts as volatile above 1e-4 Pa, a sharp switch that can itself start or stop the growth. Only this cycle's own layers lend their curves, so another cycle on this face may crowd the same fragment differently. A molecule that may lie on top of the layer takes almost no room, so one that evaporates slowly can pile up past a layer. A metal complex's saddle is raised as its reactants are, and any other by the mean of its two sides. There are no hydrogen bonds between unlike species, so NH3 and H2O are hindered too much. In 5678 of our rev-vdW-DF2 calculations of a fragment or a saddle in a layer of another, made after this rule was chosen, the mean rise was 0.52 eV, and 0.80 eV by this rule, whose mean error was 0.50 eV (77% of the rises' mean size). 40% of those layers were of O, CO, Cl or F, and 75% on pure metals. A full layer can jam, since a step's products need their whole size in it, which can give a false lack of growth. Growth can be very sensitive to those sizes: making one residue 7% smaller cut one cycle's a hundredfold, and giving fragments that differ only in H their own sizes, in place of one, moved some onsets by over 200 K, in several functionals alike. The model also assumes that H crowds only H, that bare metal atoms crowd only each other, that a co-reactant's own O, N, halogen, Si, B, Al or Zn species crowd only each other (but for O beside a halide or oxide precursor), and that all the rest crowd each other. In DFT's layers those groups do crowd each other. The assumption stands in for a real layer's defects and for reactions on top of it, so the groups' amounts can add up to more than a real face holds. One further run has a single group. Where a layer was calculated in two cells, and its lone fragment binds more strongly in the wider one than in the narrower, that gain is left out, as is any smaller repulsion."}, "checks_against_measurements": ["This model missed our pass mark against published processes (70% of each outcome right, and temperatures within 50 K, better than guessing their median and 75% in order). So did an earlier version, whose cases guided its changes. It ran at its own doses, on flat faces, and is fitted to no case, but wasn't built blind to any. Growth counted, self-limited or not, at any temperature that the paper tried, unless one foreign solid stayed favoured. The figures are rev-vdW-DF2's. Its new cases are too few for a pass. Of 6 processes that grew the metal, it grew it in 3, but all of those are just old cases with one more dose. In 6 that grew an oxide or a nitride, it grew no metal, but nothing else either. For 7 precursors, its temperatures of decomposition were a mean 219 K from the published ones (42% of the absolute temperature; +162 K with its sign), or 120 K (23%; +40 K) if their carbon can become graphite, against 85 K for guessing their median. Many of the published ones are only upper bounds, and one is disputed. On the old cases, which are no test of the changes, it grew the metal in 19 of the 24 that did (RPBE in 4, and rev-vdW-DF2 in 2 if every adsorbate crowds every other), and wrongly in 3 of the 11 that didn't. It was off by 78 K (16%; +58 K) in 18 lowest reported temperatures of growth, against 47 K for guessing, and by 267 K (50%; +255 K) in 8 of decomposition, or 126 K (24%; +37 K) with graphite, against 86 K. Temperatures outside 50 to 650 °C count as those ends, and without graphite 9 of the 15 precursors didn't decompose below 650 °C. Most of the processes that grew the metal burn the ligands of Ru, Rh or Ir, and none confirms the model's growth from a chloride, or of a silicide or an aluminide.", "The model also missed our pass mark on published processes for Co, Cu, Ni, Pt, W and four nitrides, with no silicide or aluminide among them. They were listed beforehand, but the model was then changed after runs on closely related cycles, and a few weren't calculated. In rev-vdW-DF2 it grew the metal in 13 of 15 that did (7 if every adsorbate crowds every other, and 4 in RPBE), though two of those were only a Cu precursor's own decomposition. The count stayed at 13 until more of nitrogen's steps were added, which made it 14, but that came after these results had been seen, so the gain is no test. It grew the metal in just 2 of 12 more that had been set aside as poorer tests. It grew a conducting nitride in 2 of 10 that did, and only from 450 °C. Of 28 that gave an oxide, another nitride or nothing, it wrongly grew the conductor in 11 (4 with that crowding), and nothing in 14. With O₂ or O₃ as the only co-reactant, all 12 processes of Co, Cu, Ni and W really gave oxides, but it gave the metal in 7. It was off by a mean 122 K (23% of the absolute temperature; +89 K with its sign) in 11 lowest reported temperatures of growth, most of all on the nitrides, against 79 K for guessing their median. In 11 temperatures of decomposition, many only bounds and none on Cu or Ni, it was off by 264 K (51%; +264 K), or 135 K (26%; +84 K) with graphite, against 66 K. Those figures count as 650 °C the 2 that didn't grow below that, and the 7 that didn't decompose (1 with graphite).", "Against the tabulated enthalpies of 26 whole reactions of 12 precursors (halides, carbonyls and RuO₄), for each molecule of precursor, the mean absolute error was 1.57 eV (47% of the mean size) in rev-vdW-DF2, 1.59 (47%) in r²SCAN+rVV10, 1.94 (57%) in optB88-vdW and 1.76 (52%) in RPBE. Every one was too far uphill in every method, so the methods' spread doesn't show this error. VASP repeated three of them in all but RPBE, and was a further 0.05 to 0.36 eV uphill (2% to 13% of the error). In rev-vdW-DF2, 93 differences between them of over 0.3 eV (5.1 on average) were 15% off, and 95% had the right sign. So rev-vdW-DF2 missed our pass mark (0.5 eV and 15%). For 3 that burn two precursors' ligands, the mean absolute error was 5.53 eV (8.9% of the mean size) in rev-vdW-DF2, 4.46 (7.1%) in r²SCAN+rVV10, 5.67 (9.1%) in optB88-vdW and 4.88 (7.8%) in RPBE. So rev-vdW-DF2 missed our pass mark (the same).", "Against 15 barriers of small molecules on Ru, Rh, Ir and NiAl, derived from measurements (three are those of functionals that match molecular beams, one of them RPBE), the mean absolute error was 0.41 eV (46% of the mean size) in rev-vdW-DF2, 0.50 (55%) in r²SCAN+rVV10, 0.35 (39%) in optB88-vdW and 0.16 (18%) in RPBE. On average rev-vdW-DF2 put the 7 from the gas 0.56 eV (77%) too low, the 5 splittings on the surface 0.29 eV (31%) too low and the 3 recombinations 0.28 eV (22%) too high. In rev-vdW-DF2, 29 differences between them of over 0.2 eV (0.87 on average) were 58% off, and 86% had the right sign. So rev-vdW-DF2 missed our pass mark (0.2 eV and 25%, with differences under 50% off and 85% right in sign). RPBE met it. Trends between faces are barely tested. No measured case had a halogen, a precursor or a large ligand, or was on Mo or a silicide.", "Against 9 binding energies of H, O and small molecules on Ru, Rh and Ir, derived from measurements, the mean absolute error was 0.33 eV (29% of the mean size) in rev-vdW-DF2, 0.49 (43%) in r²SCAN+rVV10, 0.33 (29%) in optB88-vdW and 0.29 (25%) in RPBE. In rev-vdW-DF2, all of them were too strong. RPBE's error is mostly that of NH₃ and two alkanes, which it binds too weakly or not at all. In rev-vdW-DF2, 7 differences between them of over 0.2 eV (0.61 on average) were 25% off, and 100% had the right sign. So rev-vdW-DF2 missed our pass mark (0.2 eV and 25%, with differences under 50% off and 85% right in sign). Trends between faces are barely tested. No measured case had a halogen, a precursor or a large ligand, or was on Mo or a compound."], "this_network": {"fragments": 112, "steps": {"with a saddle": 136, "with no saddle on their lowest proposed path": 2, "with an estimated top": 5, "dropped, since a fragment of theirs falls apart by itself": 3}, "layers": 14}, "how_steps_are_given": "Each functional's list is the reaction energy and the barrier (electronic, in eV), and log10 of the rate constant per second at 200, 300 and 400 °C. All are for the bare face, and count from reactants that lie apart, so crowding changes them. A rate is the constant times each reactant's coverage, and a landing's is for one site at its dose's pressure. The bonds and the prefactor are rev-vdW-DF2's, and the prefactor goes with the electronic barrier at 300 °C. The lists of fastest steps rank only scissions, chosen transfers and desorption, and not additions or most other reverse steps, which may be faster.", "cycle": {"simulation": "rev-vdW-DF2's at 400 °C", "outcome": "no growth of Rh, with solid Si favoured", "route": "A closed route for one unit of film, which doesn't run at any useful rate. It's pieced together from the commonest steps in any of that simulation's cycles, with a preference for taking up a co-reactant and for ordinary by-products. On balance this route takes up no SiH4.", "net": {"reaction": "Rh(acac)(cod)(g) → Rh(s) + Hacac(g) + 4 C2H2(g) + 3/2 H2(g)", "electronic energy, and free energy at 200, 300 and 400 °C with each gas at 1 bar, in eV": {"rev-vdW-DF2": [9.77, 4.61, 3.7, 2.78], "r²SCAN+rVV10": [10.51, 5.35, 4.43, 3.51], "optB88-vdW": [9.61, 4.45, 3.54, 2.62], "RPBE": [8.59, 3.44, 2.52, 1.6]}, "agreement": "The functionals agree on the sign at 300 °C, where they differ by up to 1.91 eV, or 54% of its mean size.", "by_other_methods": {"about": "Enthalpy at 298 K, partly from measurement. The gases and the solid's free atoms are in each method, in Gaussians, with rev-vdW-DF2's vibrations. The atoms condense by their elements' measured enthalpies of sublimation (CRC Handbook, 2000), and a compound forms from its elements in rev-vdW-DF2. It has no spin–orbit coupling, whose lowering of a heavy atom would put deposition further downhill. No rate or simulation uses it. Against the tabulated enthalpies of 12 reductions of gaseous halides and oxides by H₂, the mean absolute error was 0.46 eV (20% of the mean size) in ωB97M-V, 0.55 (23%) in ωB97M(2) and 0.35 (15%) in CCSD(T). So ωB97M-V missed our pass mark (0.5 eV and 15%). On the 26 reactions by which the slabs' methods were checked, the mean absolute error was 0.72 eV (21% of the mean size) in ωB97M-V, 0.85 (25%) in ωB97M(2) and 0.32 (9.4%) in CCSD(T). On the 3 that burn ligands, the mean absolute error was 1.68 eV (2.7% of the mean size) in ωB97M-V, 1.68 (2.7%) in ωB97M(2) and 0.32 (2.1%) in CCSD(T) (on the 1 that gave a value). No scored case had Rh or Ir.", "enthalpy_at_25_°C_eV": {"CCSD(T)": 8.45, "ωB97M-V": 8.32, "ωB97M(2)": 8.8}}}, "doses": [{"dose": "Rh(acac)(cod)", "sum": "Rh(acac)(cod)(g) → Rh(s) + Hacac(g) + 4 C2H2(g) + 3/2 H2(g)", "steps": [{"step": "Rh(acac)(cod)(g) → Rh(acac)(cod)*", "rev-vdW-DF2": [-3.26, 0.0, 3.7, 3.6, 3.6], "r²SCAN+rVV10": [-4.0, 0.0, 3.7, 3.6, 3.6], "optB88-vdW": [-3.23, 0.0, 3.7, 3.6, 3.6], "RPBE": [0.02, 0.02, -2.8, -2.8, -2.7]}, {"step": "Rh(cod)* → Rh(cyclo[CCH2CH2CHCHCH2CH2CH])* + H*", "rev-vdW-DF2": [-0.18, 0.39, 10.0, 10.3, 10.5], "r²SCAN+rVV10": [-0.38, 0.24, 11.6, 11.6, 11.7], "optB88-vdW": [0.01, 0.59, 7.9, 8.6, 9.1], "RPBE": [0.41, 0.97, 3.8, 5.2, 6.2], "bonds_at_the_saddle": "C–H 1.44 Å", "log10_prefactor": 13.7}, {"step": "Rh(cyclo[CCH2CH2CHCHCH2CH2CH])* → Rh* + cyclo[CCH2CH2CHCHCH2CH2CH]*", "rev-vdW-DF2": [0.19, 1.6, 3.7, 5.1], "r²SCAN+rVV10": [0.12, 1.14, 1.8, 3.9, 5.3], "optB88-vdW": [0.19, 1.1, 2.3, 4.3, 5.6], "RPBE": [0.47, 1.44, -1.3, 1.3, 3.1], "bonds_at_the_saddle": "Rh–C 2.63 Å", "log10_prefactor": 13.9}, {"step": "cyclo[CCH2CH2CHCHCH2CH2CH]* → cyclo[CCH2CH2CHCHCH2CHCH]* + H*", "rev-vdW-DF2": [-0.59, 0.08, 12.9, 12.9, 12.9], "r²SCAN+rVV10": [-0.67, 0.03, 13.0, 13.1, 13.1], "optB88-vdW": [-0.52, 0.16, 12.0, 12.2, 12.3], "RPBE": [-0.45, 0.19, 11.7, 11.9, 12.0], "bonds_at_the_saddle": "C–H 1.37 Å", "log10_prefactor": 13.6}, {"step": "cyclo[CCH2CH2CHCHCH2CHCH]* → cyclo[CCH2CH2CHCCH2CHCH]* + H*", "rev-vdW-DF2": [-0.23, 0.29, 11.1, 11.5, 11.7], "r²SCAN+rVV10": [-0.29, 0.28, 11.2, 11.5, 11.8], "optB88-vdW": [-0.19, 0.34, 10.6, 11.0, 11.4], "RPBE": [-0.14, 0.37, 10.3, 10.8, 11.2], "bonds_at_the_saddle": "C–H 1.59 Å", "log10_prefactor": 14.0}, {"step": "cyclo[CCH2CH2CHCCH2CHCH]* → cyclo[CCH2CHCHCCH2CHCH]* + H*", "rev-vdW-DF2": [-0.2, 0.37, 10.1, 10.6, 10.9], "r²SCAN+rVV10": [-0.26, 0.35, 10.3, 10.7, 11.0], "optB88-vdW": [-0.15, 0.45, 9.3, 9.9, 10.3], "RPBE": [0.0, 0.55, 8.2, 9.0, 9.5], "bonds_at_the_saddle": "C–H 1.39 Å", "log10_prefactor": 13.8}, {"step": "cyclo[CCH2CHCHCCH2CHCH]* → cyclo[CCH2CHCHCCHCHCH]* + H*", "rev-vdW-DF2": [-0.11, 0.54, 8.7, 9.5, 10.0], "r²SCAN+rVV10": [-0.18, 0.53, 8.9, 9.6, 10.1], "optB88-vdW": [-0.05, 0.62, 7.8, 8.7, 9.4], "RPBE": [-0.03, 0.63, 7.8, 8.7, 9.4], "bonds_at_the_saddle": "C–H 1.57 Å", "log10_prefactor": 14.2}, {"step": "cyclo[CCH2CHCHCCHCHCH]* → cyclo[CCHCHCHCCHCHCH]* + H*", "rev-vdW-DF2": [-0.14, 0.51, 9.0, 9.7, 10.2], "r²SCAN+rVV10": [-0.2, 0.5, 9.1, 9.8, 10.3], "optB88-vdW": [-0.08, 0.59, 8.1, 9.0, 9.6], "RPBE": [-0.05, 0.6, 8.0, 8.9, 9.5], "bonds_at_the_saddle": "C–H 1.55 Å", "log10_prefactor": 14.2}, {"step": "cyclo[CCHCHCHCCHCHCH]* → CHCHCCHCHCHCCH*", "rev-vdW-DF2": [-1.27, 0.71, 6.2, 7.5, 8.4], "r²SCAN+rVV10": [-1.43, 0.74, 5.9, 7.2, 8.1], "optB88-vdW": [-1.28, 0.74, 5.9, 7.2, 8.2], "RPBE": [-1.23, 0.77, 5.6, 7.0, 7.9], "bonds_at_the_saddle": "C–C 1.92 Å", "log10_prefactor": 13.8}, {"step": "CHCHCCHCHCHCCH* → CHCHCCHCHCHCC* + H*", "rev-vdW-DF2": [0.21, 0.85, 5.4, 6.8, 7.8], "r²SCAN+rVV10": [0.11, 0.8, 5.8, 7.1, 8.1], "optB88-vdW": [0.27, 0.91, 4.7, 6.2, 7.3], "RPBE": [0.27, 0.9, 4.8, 6.3, 7.4], "bonds_at_the_saddle": "C–H 1.58 Å", "log10_prefactor": 14.2}, {"step": "CHCHCCHCHCHCC* → CHCCHCHCHCC* + CH*", "rev-vdW-DF2": [-0.53, 1.17, 2.0, 4.1, 5.5], "r²SCAN+rVV10": [-0.61, 1.2, 1.7, 3.8, 5.3], "optB88-vdW": [-0.42, 1.3, 0.6, 2.9, 4.5], "RPBE": [-0.49, 1.23, 1.3, 3.5, 5.0], "bonds_at_the_saddle": "C–C 1.65 Å", "log10_prefactor": 14.3}, {"step": "CHCCHCHCHCC* → CCCHCHCHCC* + H*", "rev-vdW-DF2": [0.28, 0.92, 4.7, 6.2, 7.3], "r²SCAN+rVV10": [0.18, 0.88, 5.1, 6.5, 7.6], "optB88-vdW": [0.33, 0.98, 4.1, 5.7, 6.8], "RPBE": [0.34, 0.98, 4.1, 5.7, 6.9], "bonds_at_the_saddle": "C–H 1.58 Å", "log10_prefactor": 14.3}, {"step": "CCCHCHCHCC* → CCHCHCHCC* + C*", "rev-vdW-DF2": [-0.51, 1.48, -1.5, 1.2, 3.1], "r²SCAN+rVV10": [-0.55, 1.61, -2.9, 0.0, 2.1], "optB88-vdW": [-0.46, 1.43, -1.0, 1.6, 3.5], "RPBE": [-0.69, 1.08, 2.7, 4.7, 6.1], "bonds_at_the_saddle": "C–C 1.91 Å", "log10_prefactor": 14.2}, {"step": "CCHCHCHCC* → CCCHCHCC* + H*", "rev-vdW-DF2": [-0.16, 0.51, 8.7, 9.4, 9.9], "r²SCAN+rVV10": [-0.34, 0.38, 10.0, 10.5, 10.9], "optB88-vdW": [-0.03, 0.66, 7.1, 8.1, 8.8], "RPBE": [0.14, 0.81, 5.5, 6.7, 7.6], "bonds_at_the_saddle": "C–H 1.55 Å", "log10_prefactor": 13.9}, {"step": "CCCHCHCC* → CCHCHCC* + C*", "rev-vdW-DF2": [-0.12, 1.32, 0.1, 2.5, 4.2], "r²SCAN+rVV10": [-0.11, 1.41, -0.8, 1.7, 3.5], "optB88-vdW": [-0.09, 1.33, 0.0, 2.4, 4.1], "RPBE": [-0.21, 1.23, 1.1, 3.3, 4.9], "bonds_at_the_saddle": "C–C 1.92 Å", "log10_prefactor": 14.1}, {"step": "CCHCHCC* → CCHCHC* + C*", "rev-vdW-DF2": [-1.08, 0.86, 3.5, 5.0, 6.1], "r²SCAN+rVV10": [-1.31, 0.79, 4.2, 5.6, 6.6], "optB88-vdW": [-0.9, 0.99, 2.1, 3.8, 5.1], "RPBE": [-0.89, 0.99, 2.1, 3.9, 5.1], "bonds_at_the_saddle": "C–C 1.81 Å", "log10_prefactor": 12.5}, {"step": "CCHCHC* → CHCHC* + C*", "rev-vdW-DF2": [0.09, 1.32, -0.6, 1.8, 3.5], "r²SCAN+rVV10": [-0.02, 1.3, -0.4, 1.9, 3.6], "optB88-vdW": [0.11, 1.35, -0.9, 1.6, 3.3], "RPBE": [0.13, 1.38, -1.2, 1.3, 3.0], "bonds_at_the_saddle": "C–C 1.78 Å", "log10_prefactor": 13.4}, {"step": "CHCHC* → C2H2* + C*", "rev-vdW-DF2": [-1.18, 0.28, 10.6, 11.0, 11.3], "r²SCAN+rVV10": [-1.29, 0.26, 10.9, 11.2, 11.5], "optB88-vdW": [-1.09, 0.41, 9.1, 9.8, 10.3], "RPBE": [-1.07, 0.4, 9.3, 10.0, 10.4], "bonds_at_the_saddle": "C–C 1.74 Å", "log10_prefactor": 13.5}, {"step": "CH* → C* + H*", "rev-vdW-DF2": [-0.2, 0.64, 7.6, 8.6, 9.3], "r²SCAN+rVV10": [-0.31, 0.61, 8.0, 9.0, 9.6], "optB88-vdW": [-0.14, 0.74, 6.7, 7.8, 8.7], "RPBE": [-0.11, 0.73, 6.7, 7.9, 8.7], "bonds_at_the_saddle": "C–H 1.39 Å", "log10_prefactor": 14.3}, {"step": "Rh(acac)(cod)* + H* → Rh(cod)* + Hacac*", "note": "Its top is the highest of several saddles.", "rev-vdW-DF2": [-0.32, 0.88, 4.2, 5.8, 6.9], "r²SCAN+rVV10": [-0.14, 1.02, 2.7, 4.6, 5.9], "optB88-vdW": [-0.33, 0.9, 4.0, 5.6, 6.8], "RPBE": [-0.85, 0.9, 4.0, 5.7, 6.8], "bonds_at_the_saddle": "Rh–O 2.34 Å, O–H 1.34 Å", "log10_prefactor": 13.6}, {"step": "Hacac* → Hacac(g)", "rev-vdW-DF2": [2.13, 2.13, -3.0, 1.0, 3.7], "r²SCAN+rVV10": [2.62, 2.62, -8.2, -3.4, 0.0], "optB88-vdW": [2.11, 2.11, -2.8, 1.1, 3.8], "RPBE": [0.25, 0.25, 13.0, 13.1, 13.1], "log10_prefactor": 19.7}, {"step": "2 C* → C2*", "times": "3", "rev-vdW-DF2": [1.88, 2.67, -15.5, -10.6, -7.1], "r²SCAN+rVV10": [2.01, 2.8, -16.9, -11.7, -8.0], "optB88-vdW": [1.68, 2.59, -14.7, -9.9, -6.5], "RPBE": [1.75, 2.6, -14.7, -9.9, -6.5], "bonds_at_the_saddle": "C–C 1.80 Å", "log10_prefactor": 12.9}, {"step": "C2* + H* → CHC*", "times": "3", "rev-vdW-DF2": [-0.84, 0.66, 5.7, 6.9, 7.8], "r²SCAN+rVV10": [-0.73, 0.76, 4.6, 6.1, 7.1], "optB88-vdW": [-0.82, 0.67, 5.6, 6.8, 7.7], "RPBE": [-0.9, 0.65, 5.8, 7.0, 7.8], "bonds_at_the_saddle": "C–H 1.63 Å", "log10_prefactor": 12.7}, {"step": "CHC* + H* → C2H2*", "times": "3", "rev-vdW-DF2": [-0.09, 0.69, 5.5, 6.8, 7.7], "r²SCAN+rVV10": [0.01, 0.76, 4.8, 6.2, 7.2], "optB88-vdW": [-0.17, 0.69, 5.4, 6.7, 7.7], "RPBE": [-0.16, 0.68, 5.6, 6.9, 7.8], "bonds_at_the_saddle": "C–H 1.54 Å", "log10_prefactor": 12.8}, {"step": "C2H2* → C2H2(g)", "times": "4", "rev-vdW-DF2": [3.34, 3.34, -18.3, -12.1, -7.8], "r²SCAN+rVV10": [3.66, 3.66, -21.6, -14.9, -10.2], "optB88-vdW": [3.2, 3.2, -16.8, -10.9, -6.8], "RPBE": [2.56, 2.56, -9.9, -5.3, -2.0], "log10_prefactor": 17.2}, {"step": "2 H* → H2*, with no saddle by assumption", "times": "3/2", "note": "Many starts of H2* fell apart as they relaxed on the learned potential PET-MAD, so the simulation lets it split and rejoin with no saddle, beside any path that has one. DFT didn't test that.", "reaction_energy_eV": {"rev-vdW-DF2": 0.99, "r²SCAN+rVV10": 1.2, "optB88-vdW": 0.89, "RPBE": 0.8}}, {"step": "H2* → H2(g)", "times": "3/2", "rev-vdW-DF2": [0.05, 0.05, 11.3, 11.2, 11.2], "r²SCAN+rVV10": [0.08, 0.08, 11.0, 11.0, 11.0], "optB88-vdW": [0.07, 0.07, 11.1, 11.1, 11.1], "RPBE": [-0.05, 0.0, 12.4, 12.1, 11.9], "log10_prefactor": 11.7}, {"step": "Rh* → Rh(s)", "reaction_energy_eV": {"rev-vdW-DF2": -0.83, "r²SCAN+rVV10": -0.84, "optB88-vdW": -0.76, "RPBE": -0.67}}]}]}, "competing_reactions": {"fastest_steps_of_each_reactant_and_ligand": {"Rh(acac)(cod)*": [{"step": "Rh(acac)(cod)* → Rh(cyclo[CCH2CH2CHCHCH2CH2CH])(acac)* + H*", "rev-vdW-DF2": [-0.65, 0.1, 12.7, 12.8, 12.8], "r²SCAN+rVV10": [-0.77, 0.08, 13.0, 12.9, 12.9], "optB88-vdW": [-0.56, 0.17, 12.0, 12.2, 12.3], "RPBE": [-0.36, 0.21, 11.6, 11.8, 11.9], "bonds_at_the_saddle": "C–H 1.44 Å", "log10_prefactor": 13.6}, {"step": "Rh(acac)(cod)* → Rh(cyclo[CH2CH2CHCHCH2CHCHCH])(acac)* + H*", "rev-vdW-DF2": [-0.25, 0.5, 8.8, 9.5, 10.0], "r²SCAN+rVV10": [-0.38, 0.47, 9.1, 9.7, 10.2], "optB88-vdW": [-0.12, 0.6, 7.7, 8.6, 9.2], "RPBE": [0.14, 0.79, 5.8, 7.0, 7.9], "bonds_at_the_saddle": "C–H 1.50 Å", "log10_prefactor": 13.9}, {"step": "Rh(acac)(cod)* → Rh(CH3C(O)CHC(CH2)O)(cod)* + H*", "rev-vdW-DF2": [-0.3, 0.57, 8.0, 8.7, 9.3], "r²SCAN+rVV10": [-0.35, 0.49, 8.8, 9.4, 9.9], "optB88-vdW": [-0.28, 0.64, 7.2, 8.1, 8.7], "RPBE": [-0.33, 0.88, 4.7, 6.0, 7.0], "bonds_at_the_saddle": "C–H 1.48 Å", "log10_prefactor": 13.7}, {"step": "Rh(acac)(cod)* → Rh(acac)(cod)(g)", "rev-vdW-DF2": [3.26, 3.26, -15.6, -9.4, -5.1], "r²SCAN+rVV10": [4.0, 4.0, -23.5, -15.9, -10.7], "optB88-vdW": [3.23, 3.23, -15.3, -9.2, -4.9], "RPBE": [-0.02, 0.0, 13.0, 13.1, 13.1], "log10_prefactor": 19.3}], "acac*": [{"step": "acac* → CH3C(O)CHC(CH2)O* + H*", "rev-vdW-DF2": [-0.43, 0.29, 10.1, 10.4, 10.6], "r²SCAN+rVV10": [-0.61, 0.18, 11.2, 11.3, 11.4], "optB88-vdW": [-0.36, 0.39, 9.0, 9.5, 9.8], "RPBE": [-0.03, 0.65, 6.2, 7.2, 7.9], "bonds_at_the_saddle": "C–H 1.43 Å", "log10_prefactor": 12.9}], "cod*": [{"step": "cod* → cyclo[CH2CH2CHCHCH2CHCHCH]* + H*", "rev-vdW-DF2": [-0.54, 0.13, 12.2, 12.3, 12.3], "r²SCAN+rVV10": [-0.64, 0.08, 12.7, 12.7, 12.7], "optB88-vdW": [-0.49, 0.21, 11.4, 11.6, 11.8], "RPBE": [-0.41, 0.23, 11.1, 11.4, 11.6], "bonds_at_the_saddle": "C–H 1.36 Å", "log10_prefactor": 13.4}, {"step": "cod* → cyclo[CCH2CH2CHCHCH2CH2CH]* + H*", "rev-vdW-DF2": [-0.37, 0.37, 10.5, 10.9, 11.1], "r²SCAN+rVV10": [-0.52, 0.25, 11.7, 11.9, 12.0], "optB88-vdW": [-0.24, 0.53, 8.7, 9.4, 9.9], "RPBE": [-0.18, 0.58, 8.2, 9.0, 9.5], "bonds_at_the_saddle": "C–H 1.48 Å", "log10_prefactor": 14.1}, {"step": "cod* → cod(g)", "rev-vdW-DF2": [2.36, 2.36, -7.3, -2.9, 0.2], "r²SCAN+rVV10": [2.82, 2.82, -12.2, -6.9, -3.2], "optB88-vdW": [2.28, 2.28, -6.4, -2.1, 0.9], "RPBE": [0.3, 0.3, 13.0, 13.1, 13.1], "log10_prefactor": 17.9}]}, "the_precursor_alone": {"about": "One dose and purge of the precursor on the clean face at 400 °C, in rev-vdW-DF2's simulation.", "gases_given_off_less_taken_up_per_nm2": {"H2(g)": 8.9, "CO(g)": 2.0, "Rh(acac)(cod)(g)": -1.0}, "left_on_each_nm2": {"C*": 6.4, "CCCHCHCC*": 0.74, "CCHCHCC*": 0.068}, "one_of_its_routes": "Rh(acac)(cod)(g) → Rh(s) + CCCHCHCC* + 2 CO(g) + 17/2 H2(g) + 5 C*", "steps": [{"step": "Rh(acac)(cod)(g) → Rh(acac)(cod)*", "values": "as above"}, {"step": "Rh(acac)(cod)* → Rh(cod)* + acac*", "rev-vdW-DF2": [-0.29, 0.53, 7.5, 8.6, 9.3], "r²SCAN+rVV10": [-0.17, 0.67, 6.0, 7.3, 8.2], "optB88-vdW": [-0.32, 0.43, 8.6, 9.5, 10.1], "RPBE": [-0.85, 0.0, 13.0, 13.1, 13.1], "bonds_at_the_saddle": "Rh–O 3.32 Å", "log10_prefactor": 13.2}, {"step": "Rh(cod)* → Rh(cyclo[CCH2CH2CHCHCH2CH2CH])* + H*", "values": "as above"}, {"step": "Rh(cyclo[CCH2CH2CHCHCH2CH2CH])* → Rh* + cyclo[CCH2CH2CHCHCH2CH2CH]*", "values": "as above"}, {"step": "cyclo[CCH2CH2CHCHCH2CH2CH]* → cyclo[CCH2CH2CHCHCH2CHCH]* + H*", "values": "as above"}, {"step": "cyclo[CCH2CH2CHCHCH2CHCH]* → cyclo[CCH2CH2CHCCH2CHCH]* + H*", "values": "as above"}, {"step": "cyclo[CCH2CH2CHCCH2CHCH]* → cyclo[CCH2CHCHCCH2CHCH]* + H*", "values": "as above"}, {"step": "cyclo[CCH2CHCHCCH2CHCH]* → cyclo[CCH2CHCHCCHCHCH]* + H*", "values": "as above"}, {"step": "cyclo[CCH2CHCHCCHCHCH]* → cyclo[CCHCHCHCCHCHCH]* + H*", "values": "as above"}, {"step": "cyclo[CCHCHCHCCHCHCH]* → CHCHCCHCHCHCCH*", "values": "as above"}, {"step": "acac* → CH3C(O)CHC(CH2)O* + H*", "values": "as above"}, {"step": "CH3C(O)CHC(CH2)O* → CH2C(O)CHC(CH2)O* + H*", "rev-vdW-DF2": [-0.44, 0.26, 11.3, 11.6, 11.8], "r²SCAN+rVV10": [-0.57, 0.2, 12.0, 12.2, 12.3], "optB88-vdW": [-0.39, 0.34, 10.5, 10.9, 11.2], "RPBE": [-0.29, 0.38, 10.1, 10.6, 10.9], "bonds_at_the_saddle": "C–H 1.41 Å", "log10_prefactor": 13.9}, {"step": "CH2C(O)CHC(CH2)O* → CH2C(O)CHC(CH)O* + H*", "rev-vdW-DF2": [0.24, 0.77, 6.3, 7.6, 8.4], "r²SCAN+rVV10": [0.24, 0.81, 6.0, 7.2, 8.1], "optB88-vdW": [0.32, 0.86, 5.4, 6.8, 7.8], "RPBE": [0.25, 0.78, 6.3, 7.5, 8.4], "bonds_at_the_saddle": "C–H 1.61 Å", "log10_prefactor": 14.3}, {"step": "CHCHCCHCHCHCCH* → CHCHCCHCHCHCC* + H*", "values": "as above"}, {"step": "CH2C(O)CHC(CH)O* → CH2C(O)CHC(C)O* + H*", "rev-vdW-DF2": [-0.04, 0.64, 8.2, 9.2, 9.9], "r²SCAN+rVV10": [-0.04, 0.69, 7.6, 8.7, 9.5], "optB88-vdW": [0.03, 0.71, 7.4, 8.6, 9.4], "RPBE": [-0.2, 0.48, 9.8, 10.6, 11.1], "bonds_at_the_saddle": "C–H 1.42 Å", "log10_prefactor": 14.8}, {"step": "CHCHCCHCHCHCC* → CHCCHCHCHCC* + CH*", "values": "as above"}, {"step": "CH2C(O)CHC(C)O* → CH2C(O)CHCO* + C*", "rev-vdW-DF2": [-1.03, 0.89, 4.2, 5.8, 6.9], "r²SCAN+rVV10": [-1.3, 0.89, 4.2, 5.8, 6.9], "optB88-vdW": [-0.93, 0.95, 3.6, 5.3, 6.5], "RPBE": [-0.67, 1.0, 3.0, 4.8, 6.1], "bonds_at_the_saddle": "C–C 1.82 Å", "log10_prefactor": 13.6}, {"step": "CHCCHCHCHCC* → CCCHCHCHCC* + H*", "values": "as above"}, {"step": "CCCHCHCHCC* → CCHCHCHCC* + C*", "values": "as above"}, {"step": "CH2C(O)CHCO* → CHC(O)CHCO* + H*", "rev-vdW-DF2": [0.38, 0.96, 4.5, 6.1, 7.2], "r²SCAN+rVV10": [0.39, 1.02, 3.9, 5.6, 6.7], "optB88-vdW": [0.45, 1.05, 3.6, 5.3, 6.5], "RPBE": [0.35, 0.94, 4.8, 6.3, 7.3], "bonds_at_the_saddle": "C–H 1.59 Å", "log10_prefactor": 14.5}, {"step": "CHC(O)CHCO* → CC(O)CHCO* + H*", "rev-vdW-DF2": [0.04, 0.68, 7.7, 8.8, 9.6], "r²SCAN+rVV10": [0.02, 0.72, 7.3, 8.5, 9.3], "optB88-vdW": [0.1, 0.74, 7.0, 8.3, 9.1], "RPBE": [-0.12, 0.53, 9.3, 10.1, 10.7], "bonds_at_the_saddle": "C–H 1.46 Å", "log10_prefactor": 14.8}, {"step": "CC(O)CHCO* → OCCHCO* + C*", "rev-vdW-DF2": [-0.56, 0.8, 5.5, 7.0, 8.0], "r²SCAN+rVV10": [-0.67, 0.82, 5.3, 6.8, 7.9], "optB88-vdW": [-0.52, 0.84, 5.2, 6.7, 7.8], "RPBE": [-0.46, 0.9, 4.5, 6.1, 7.3], "bonds_at_the_saddle": "C–C 2.14 Å", "log10_prefactor": 14.0}, {"step": "CCHCHCHCC* → CCCHCHCC* + H*", "values": "as above"}, {"step": "OCCHCO* → CHCO* + CO*", "rev-vdW-DF2": [-0.97, 0.23, 11.4, 11.8, 12.1], "r²SCAN+rVV10": [-0.96, 0.31, 10.6, 11.2, 11.5], "optB88-vdW": [-0.96, 0.26, 11.1, 11.6, 11.9], "RPBE": [-1.18, 0.07, 13.0, 13.1, 13.1], "bonds_at_the_saddle": "C–C 1.78 Å", "log10_prefactor": 13.9}, {"step": "CHCO* → CO* + CH*", "rev-vdW-DF2": [-1.21, 0.3, 10.0, 10.5, 10.9], "r²SCAN+rVV10": [-1.34, 0.27, 10.3, 10.7, 11.1], "optB88-vdW": [-1.17, 0.36, 9.4, 10.0, 10.4], "RPBE": [-1.23, 0.3, 10.0, 10.5, 10.8], "bonds_at_the_saddle": "C–C 1.59 Å", "log10_prefactor": 13.1}, {"step": "CO* → CO(g)", "times": "2", "rev-vdW-DF2": [2.12, 2.12, -6.1, -2.3, 0.3], "r²SCAN+rVV10": [2.33, 2.33, -8.4, -4.2, -1.3], "optB88-vdW": [2.06, 2.06, -5.5, -1.8, 0.7], "RPBE": [1.66, 1.66, -1.3, 1.7, 3.7], "log10_prefactor": 16.3}, {"step": "CH* → C* + H*", "times": "2", "values": "as above"}, {"step": "2 H* → H2*, with no saddle by assumption", "times": "17/2", "values": "as above"}, {"step": "H2* → H2(g)", "times": "17/2", "values": "as above"}, {"step": "Rh* → Rh(s)", "values": "as above"}]}, "by_thermodynamics": {"about": "Each reactant's most favourable overall reaction by itself or with the film, whatever its rate, among the calculated solids and this network's gases, by rev-vdW-DF2's free energy at 300 °C.", "Rh(acac)(cod)": {"reaction": "Rh(acac)(cod)(g) → Rh(s) + 29/4 C(s) + CO2(g) + 19/4 CH4(g)", "electronic energy, and free energy at 200, 300 and 400 °C with each gas at 1 bar, in eV": {"rev-vdW-DF2": [-4.42, -7.87, -8.51, -9.13], "r²SCAN+rVV10": [-4.42, -7.87, -8.51, -9.14], "optB88-vdW": [-4.48, -7.93, -8.57, -9.19], "RPBE": [-4.36, -7.81, -8.45, -9.07]}, "agreement": "The functionals agree on the sign at 300 °C, where they differ by up to 0.12 eV, or 1% of its mean size."}, "SiH4": {"reaction": "2 Rh(s) + SiH4(g) → Rh2Si(s) + 2 H2(g)", "electronic energy, and free energy at 200, 300 and 400 °C with each gas at 1 bar, in eV": {"rev-vdW-DF2": [-2.31, -2.84, -2.94, -3.04], "r²SCAN+rVV10": [-2.44, -2.97, -3.07, -3.17], "optB88-vdW": [-2.1, -2.63, -2.73, -2.83], "RPBE": [-2.12, -2.65, -2.75, -2.85]}, "agreement": "The functionals agree on the sign at 300 °C, where they differ by up to 0.34 eV, or 12% of its mean size."}}, "decomposition_in_the_gas": {"method": "Single points in Gaussian bases in our DFT code, on PBE0-D3(BJ) structures, for the single steps that a search with the learned potential OrbMol-v2 found likeliest. Saddles have transition-state theory's rates, and bonds that break without one a ceiling, from rejoining at every collision. The rates are for 10 Pa of the vapour in 100 Pa of N2, and are forward ones alone, so less is lost where the products rejoin. Surfaces, chains and routes of several steps aren't counted, and can be far faster. Against 5 measured rates of silanes' and aluminium alkyls' eliminations at high pressure, the rates were off by a mean factor of 18.1 in ωB97M-V, 19.8 in PBE0-D3(BJ) and 86.0 in r²SCAN-D4. As free-energy barriers, in ωB97M-V, 8 differences between them of over 0.2 eV (0.68 on average) were 29% off, and 100% had the right sign. So ωB97M-V missed our pass mark (tenfold, with differences under 50% off and 85% right in sign). No transition metal's rate was checked, nor the slowing at low pressure. These rates aren't in the simulation.", "Rh(acac)(cod)": {"fastest_at_400_°C": "Rh(acac)(cod) → Rh(CH3)(cod) + CH3C(O)CHCO", "doubts": ["A cyclic diene can pass its hydrogens to the metal and on to another ligand, or lose them as H2, in several steps, which the total lacks."], "log10 of a ceiling on the calculated channels' forward rate per second at 200, 300 and 400 °C": {"ωB97M-V": [-12.1, -6.2, -2.0], "PBE0-D3(BJ)": [-12.2, -6.2, -2.1], "r²SCAN-D4": [-12.0, -6.1, -1.9], "ωB97M(2)": [-13.1, -7.0, -2.7], "CCSD(T)": [-12.6, -6.6, -2.4]}}, "SiH4": {"fastest_at_400_°C": "SiH4 → SiH2 + H2", "doubts": ["This molecule is one of the check's. At 837 °C and high pressure, ωB97M-V's rate for single molecules is 7.4 times too slow."], "log10 of the calculated channels' forward rate per second at 200, 300 and 400 °C": {"ωB97M-V": [-13.9, -9.4, -6.3], "PBE0-D3(BJ)": [-14.8, -10.2, -6.9], "r²SCAN-D4": [-15.2, -10.5, -7.2], "ωB97M(2)": [-14.9, -10.2, -7.0], "CCSD(T)": [-14.4, -9.8, -6.7]}}}}, "simulated_growth": {"about": "Simulated every 25 °C. Growth is the metal's atoms a nm² in the last cycle, and counts from 0.15. It's unlimited, as in chemical vapour deposition, if it's over 30 or if a dose of the precursor by itself still deposits over a quarter as much after 200 to 1,900 s of it, on the shared steps, which lack any traps or routes that this cycle's add. That deposit may then still be changing, by tenfold or more. What one reactant deposits otherwise is named at about that share, and etching is a net loss of the metal. Such rates assume an endless supply of gas. Self-limited growth needn't be saturated, since the cycle may clear the residues that stop a reactant by itself. A window is where growth is self-limited, the metal's share of the deposit is within 9 at.% of the film's, the precursor doesn't go on depositing with its residues, and no foreign solid is named. One is named only if it's favoured at the end of every dose (in unlimited growth, of the precursor's), among the elements and the incomplete set of compounds, nearly all binary, that were calculated. The face also has to hold over one atom a nm² of each of its foreign elements, even if only in whole ligands, so a solid may be favoured within a window too. Of several, the one that gains most for each of its atoms is named, though another may be more stable. All four functionals put every checked deposition from a halide, a carbonyl or RuO4 too far uphill, by about half of its enthalpy's mean size, so a lack of growth, or etching, may be false even where they agree.", "doubt": "The precursor's carbon has no sink in the model's main runs, so any that stays shuts the face, and limits the growth by assumption. A lack of deposition by the precursor alone, or a window's upper end, is therefore no sign that it's stable. In the other limit, if its carbon can also become graphite with no barrier, which may be too easy, the precursor alone first goes on depositing at 275 °C in rev-vdW-DF2. Only bare C atoms and chains become graphite, so any other fragments can jam the face, and delay that by over 100 K. Near or below the simulated amounts of C*, DFT's layers rebuild the face or react, so their saturation is unsure, and a real face may go on reacting.", "rev-vdW-DF2": {"outcomes": {"50 to 650 °C": "no growth of Rh, with solid Si favoured"}, "°C": [100, 150, 200, 250, 300, 350, 400], "Rh in a cycle": [0, 0, 0, 0, 0, 0, 0], "Rh from the precursor alone, with no sink for its carbon": [0, 0, 0, 0, 0, 0, 0], "Rh from the precursor alone, if its residues can form solids, and its carbon graphite, with no barrier": [0, 0.0052, 0, 0.043, 2.4, 7.3, 62], "C left in broken ligands by its first dose": [18, 17, 14, 14, 13, 12, 11], "at_400_°C_where_the_cycles_give_no_growth": {"left_on_each_nm2": {"Si*": 18, "C*": 11}}}, "r²SCAN+rVV10": {"outcomes": {"50 °C": "no growth of Rh, with solid RhSi favoured", "75 to 100 °C": "no growth of Rh, with solid Rh3Si4 favoured", "125 to 650 °C": "no growth of Rh, with solid Si favoured"}, "°C": [100, 150, 200, 250, 300, 350, 400], "Rh in a cycle": [0, 0, 0, 0, 0, 0, 0], "Rh from the precursor alone, with no sink for its carbon": [0, 0, 0, 0, 0, 0, 0], "Rh from the precursor alone, if its residues can form solids, and its carbon graphite, with no barrier": [0, 0, 0, 0, 0.099, 2.2, 7.6], "C left in broken ligands by its first dose": [18, 20, 19, 16, 16, 15, 14], "at_400_°C_where_the_cycles_give_no_growth": {"left_on_each_nm2": {"Si*": 18, "C*": 7.9, "CCCHCHCC*": 0.99, "CCHCHCC*": 0.098}}}, "optB88-vdW": {"outcomes": {"50 to 650 °C": "no growth of Rh, with solid Si favoured"}, "°C": [100, 150, 200, 250, 300, 350, 400], "Rh in a cycle": [0, 0, 0, 0, 0, 0, 0], "Rh from the precursor alone, with no sink for its carbon": [0, 0, 0, 0, 0, 0, 0], "Rh from the precursor alone, if its residues can form solids, and its carbon graphite, with no barrier": [0.0051, 0.0061, 0, 0, 2.8, 6.3, 43], "C left in broken ligands by its first dose": [19, 21, 16, 16, 16, 15, 15], "at_400_°C_where_the_cycles_give_no_growth": {"left_on_each_nm2": {"Si*": 18, "C*": 7.4, "CCCHCHCC*": 1.0, "CCHCHCC*": 0.2}}}, "RPBE": {"outcomes": {"50 to 650 °C": "no growth of Rh, with solid Si favoured"}, "°C": [100, 150, 200, 250, 300, 350, 400], "Rh in a cycle": [0, 0, 0, 0, 0, 0, 0], "Rh from the precursor alone, with no sink for its carbon": [0, 0, 0, 0, 0, 0, 0], "Rh from the precursor alone, if its residues can form solids, and its carbon graphite, with no barrier": [0, 0, 0, 0, 0, 0, 0], "C left in broken ligands by its first dose": [0.38, 0.33, 0.29, 0.26, 0.26, 0.27, 0.28], "at_400_°C_where_the_cycles_give_no_growth": {"left_on_each_nm2": {"Si*": 18, "C*": 3.5}, "most_limiting_step": "The face is still slowly filling with C, of which the doses remove less than they bring."}}, "rev-vdW-DF2, if every adsorbate crowds every other": {"50 °C": "no growth of Rh, with solid C favoured", "75 °C": "no growth of Rh, with solid RhSi favoured", "100 to 325 °C": "no growth of Rh, with solid C favoured", "350 to 650 °C": "no growth of Rh, with solid RhSi favoured"}}, "one_simulated_cycle": {"about": "Cycle 100 of rev-vdW-DF2's simulation at 400 °C, on each nm². Only the largest amounts are given.", "doses": [{"dose": "Rh(acac)(cod)", "gases_given_off_less_taken_up": {}, "left_after_its_purge": {"Si*": 18, "C*": 11}}, {"dose": "SiH4", "gases_given_off_less_taken_up": {}, "left_after_its_purge": {"Si*": 18, "C*": 11}}]}, "simulated_window_up_to_400_°C": {"rev-vdW-DF2": "none", "r²SCAN+rVV10": "none", "optB88-vdW": "none", "RPBE": "none", "agreement": "No functional has one.", "rev-vdW-DF2, if every adsorbate crowds every other": "none"}}